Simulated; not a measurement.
{"formula": "MgCd4S5", "space_group": "R3m", "property": "vacancy", "of": {"defect": "S vacancy", "site": ["S", "3a", 0, 0, 0.1497], "charge": 0}, "method": {"name": "r²SCAN+rVV10 supercell, relaxed in a fixed cell", "program": "dft", "known_error": "In 25 pure metals the vacancy's energy was 0.3 eV from the measured one on average and up to 1.1 eV off, and five vacancies other than O's in compounds with a gap were 0.2 to 1.1 eV too low; no alloy or metallic compound was checked, and of magnetic compounds only two oxides, whose O vacancies were 0.3 and 0.9 eV too high."}, "notes": ["It is in a supercell of 70 atoms that repeats every 10.9 Å.", "In the compound the chemical potential of S is at most its element's, and wherever it is lower, the vacancy costs less by as much.", "Only the neutral defect was calculated, though in a crystal with a gap a charged one may cost less.", "An element's sites are numbered in the order in which the structure lists them.", "The remaining notes are on the crystal's structure and ground state.", "The gap in r²SCAN+rVV10 is typically 20 to 30% too narrow, by our tests."], "structure": {"cell": {"a": 4.108, "c": 50.325}, "sites": [["Mg", "3a", 0, 0, 0], ["Cd", "3a", 0, 0, 0.2], ["Cd", "3a", 0, 0, 0.398], ["Cd", "3a", 0, 0, 0.6008], ["Cd", "3a", 0, 0, 0.7991], ["S", "3a", 0, 0, 0.1497], ["S", "3a", 0, 0, 0.3476], ["S", "3a", 0, 0, 0.5506], ["S", "3a", 0, 0, 0.7488], ["S", "3a", 0, 0, 0.9515]], "relaxed_in": "r²SCAN+rVV10", "starting_structure": "a calculated one from the Alexandria database"}, "values": {"formation_energy_with_its_atom_put_in_its_element_eV": 2.87, "the_same_with_no_atom_moved_eV": 3.73, "element_as": "orthorhombic S₈ (space group Fddd)", "change_of_net_moment_muB": 0.0}, "ground_state": {"method": "r²SCAN+rVV10", "program": "dft", "energy_above_hull_meV_per_atom": 16, "magnetic_order": "none"}, "notes_on_the_results": {"notes": ["Of the sites that DFT relaxed, the cheapest is S1.", "Relaxing moves the nearest atoms: 4 Cd by 0.50 Å inwards on average. The distances that shorten by 0.4 Å or more, to under 3.6 Å, are 6 Cd–Cd from 4.13 to 3.32 Å.", "The crystal's gap in r²SCAN+rVV10 is 1.77 eV, and the vacancy leaves no level deep in it, and no free electrons or holes. Its filled levels lie in the valence band or near it, so any electrons that it frees lie that low, which doesn't rule out a deep donor.", "A learned potential (PET-OMat) gave DFT its first guesses. It also pushed the atoms around this vacancy to look for other minima, and the lowest that it reached in that way led DFT to the same energy as another starting structure. From the undistorted crystal, DFT reached the same energy. Also relaxed: S3, at the same energy (its largest move is Cd's 0.55 Å and its shortest new contact is Cd–Cd at 3.29 Å); S4, 0.03 eV higher (its largest move is Cd's 0.59 Å and its shortest new contact is Cd–Cd at 3.28 Å); S5, 0.29 eV higher (its largest move is Cd's 0.55 Å and its shortest new contact is Cd–Cd at 3.17 Å). A further site was relaxed only with that potential, which puts S2 higher, though it can misrank them."]}, "run_times": {"this_property": ["The learned potential PET-OMat, relaxations of a supercell with a vacancy (69 atoms, 5 defect positions): 55 s on 16 vCPUs (Intel Xeon).", "r²SCAN+rVV10 relaxation in a fixed cell, 12 runs (4 k-points): from 28 s (69 atoms, 4 steps) to 45 s (69 atoms, 8 steps) on 16 vCPUs (AMD EPYC), summing to 7.2 min.", "r²SCAN+rVV10 single point, 29 runs (69 atoms): from 22 s (4 k-points) to 57 s (12 k-points) on 16 vCPUs (AMD EPYC), summing to 18 min.", "r²SCAN+rVV10 single point, 2 runs (10 atoms): 14 s (28 k-points) and 25 s (84 k-points) on 4 vCPUs (AMD EPYC).", "Together these used 7.0 vCPU-hours.", "Its runs, timed or not, include those on the perfect crystal, but not any shared ones behind its element's energy."]}}